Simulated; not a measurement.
{"formula": "Sr2AuZn2", "space_group": "Amm2", "property": "optical response and colour of a metal", "method": {"name": "r²SCAN", "program": "dft", "known_error": "In our tests on 21 metals, its reflectance near 633 nm missed the measured one by 4 percentage points in the median, but by 19 to 28 in copper, TiN and AuAl₂, and in an earlier test by 38 in VN."}, "notes": ["The spectrum is that of independent particles, without local fields or spin–orbit coupling. The free electrons' damping isn't calculated, but taken as 0.1 eV. The transitions between bands are smeared by 0.1 eV, and their lifetimes, which would smooth peaks and dips, are left out.", "A reflectance is a flat surface's at normal incidence, and the colour is that of its mirror reflection in daylight. They and ε are means over polarisations. The film is free-standing and has that mean ε, and the sunlight is AM1.5G. The sphere is far smaller than the wavelength, and a value for a range is a mean over photon energy. The dip is the lowest clear local minimum from 390 to 750 nm, and its place is only rough.", "r²SCAN puts the filled d bands of Au too high, so any transitions from them begin too low, in a true metal by some tenths of an eV.", "The lowest plasmon is taken as the first energy at which ε₁ rises through zero with an ε₂ under 2, or under 5 if that zero is sharp. The strongest peak of energy loss can lie far higher. Over 8 eV ε₁ often grazes zero, so the plasmon can be many eV wide, and another zero could have counted. Its energy hasn't been tested against measurement."], "structure": {"cell": {"a": 4.249, "b": 4.402, "c": 14.283}, "sites": [["Sr", "2a", 0, 0, 0], ["Sr", "2a", 0, 0, 0.2527], ["Au", "2b", 0.5, 0, 0.43], ["Zn", "2b", 0.5, 0, 0.6259], ["Zn", "2b", 0.5, 0, 0.8196]], "relaxed_in": "r²SCAN", "starting_structure": "a calculated one from the Alexandria database"}, "values": {"unscreened_plasma_energy_of_free_electrons_eV": 4.7, "least_unscreened_plasma_energy_over_polarisations_eV": 4.62, "polarisation_of_plasmon_and_onset": "none, as they are those of the mean ε", "lowest_plasmon_eV": 9.61, "interband_onset_eV": null, "reflectance_percent": {"450 nm": 47, "550 nm": 54, "633 nm": 60, "650 nm": 61}, "permittivity_at_633_nm": {"ε1": -6.9, "ε2": 7.5}, "dip_in_reflectance": {"wavelength_nm": 470, "reflectance_percent": 45}, "interband_ε2": {"0.5 eV": 65, "0.75 eV": 36, "1 eV": 25, "1.25 eV": 17, "1.5 eV": 13, "2 eV": 7.1, "3 eV": 7.5, "5 eV": 3.6}, "plasmonic_quality_−ε1/ε2_at_633_nm": 0.92, "colour_CIELAB": {"L*": 78, "a*": 3, "b*": 7, "C*": 8}, "sunlight_absorbed_by_an_opaque_piece_percent": 34, "daylight_through_a_10_nm_film_percent": 47, "width_of_hyperbolic_range_eV": 0.0, "absorption_of_a_small_sphere_in_water_um2_per_um3": {"400 to 700 nm": 32, "700 to 1350 nm": 7.0}, "mean_interband_ε2_from_800_to_2500_nm": 28}, "ground_state": {"method": "r²SCAN", "program": "dft", "energy_above_hull_meV_per_atom": 69, "magnetic_order": "none"}, "notes_on_the_results": {"notes": ["The free electrons' plasma energy is 4.70 eV (4.6 along a, 4.7 along b and 4.8 along c). With the transitions between bands, the lowest plasmon lies at 9.61 eV, where the mean ε₁ rises through zero and ε₂, with the free electrons' part, is 1.1.", "Up to 8 eV, the mean ε₂ of the transitions between bands has a local peak of 3.6 at 4.9 eV. It is already over 1 at 0.3 eV, the lowest energy that is looked at, so no onset is given. A clear window, in which it stays under 1 just above the plasmon, is looked for only where the plasmon lies under 5 eV.", "At 633 nm, by axis, ε is −2.5 + 6.2i along a, −4.6 + 9.3i along b and −14 + 6.9i along c. Depending on the polarisation, it reflects 45% along a, 54% along b and 80% along c, a contrast of 35 points.", "Between 0.5 and 5 eV, a small sphere of it in water absorbs with its most prominent peak at 3.93 eV, where its cross-section for each volume is 114 μm² per μm³ and ε is −3.6 + 2.8i for the polarisation that absorbs most. The sphere's plasmon needs ε₁ near −3.5 and a small ε₂.", "From 3.69 eV to 5.42 eV, ε₁ is negative for one polarisation and positive for another, and that is the widest of several such stretches. But to count as hyperbolic it has to be larger in size than ε₂ in both, and no such range is 0.05 eV wide. Within that stretch it comes nearest at 4.40 eV, where ε is 1.0 + 3.7i along a, −0.72 + 2.9i along b and −1.6 + 2.8i along c.", "The remaining notes are on the crystal's structure and ground state.", "Another structure of this formula, one from Alexandria in space group C2/m, lies 42 meV per atom below the crystal."]}, "run_times": {"this_property": ["r²SCAN single point with independent-particle optics (5 atoms, 448 k-points, 112-point k-mesh for the optics, 82 bands, k·p interpolation between the k-points): 62 s on 4 vCPUs (AMD EPYC)."]}}